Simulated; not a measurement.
{"formula": "Bi2MnTe4", "space_group": "R-3m", "property": "the elastic constants, and the bulk, shear and Young's moduli", "method": {"name": "small strains, starting from the crystal as relaxed in PBE+D3", "program": "our DFT code", "run_in": "PBE+D3", "as_run": ["Our DFT code strained the relaxed crystal, in PBE+D3."], "in_general": "The cell is strained slightly along each independent direction, its atoms are relaxed, and the elastic constants are read from the stresses, in the ground state's own method and magnetic order. The moduli are Hill's means for a dense polycrystal at 0 K. They say how a perfect crystal gives at first, and nothing of when it yields or breaks. Our DFT code, VASP or ABINIT gives the forces and stresses, and our own scripts fit the constants to them. Outside our DFT code they also relax the atoms, and they correct VASP's stress for its cutoff."}, "notes": ["Our DFT code strained the relaxed crystal, in PBE+D3."], "caution": "Some of these results are doubtful; see the notes after them.", "structure": {"cell": {"a": 4.277, "c": 40.335}, "sites": [["Bi", "6c", 0, 0, 0.4229], ["Mn", "3a", 0, 0, 0], ["Te", "6c", 0, 0, 0.1334], ["Te", "6c", 0, 0, 0.2967]], "relaxed_in": "PBE+D3", "starting_structure": "a measured one from the Crystallography Open Database"}, "values": {"bulk_modulus_in_GPa": 39, "shear_modulus_in_GPa": 22, "Young's_modulus_in_GPa": 56}, "notes_on_the_results": {"notes": ["Elastic constants in GPa (atoms relaxed under strains of about 1%, x along a and y in the plane of a and b, averaged over magnetic domains): C₁₁ = 72.5, C₁₂ = 22.9, C₁₃ = 27.9, C₃₃ = 50.7, C₄₄ = 30.5, C₁₄ = 12.6.", "A polycrystal, by Hill's mean: bulk modulus 38.9 GPa, shear modulus 22.2 GPa, Young's modulus 55.9 GPa, Poisson's ratio 0.26."], "on_the_method": {"caveats": ["D3's coefficients change steeply with this crystal's size, which may have given it a false cell, energy, modulus or magnetic order."]}}, "run_times": {"this_calculation": ["Our DFT code, PBE+D3 relaxation in a fixed cell for the elastic constants, 5 runs (14 atoms, 726 k-points, spin-polarised): from 4.6 min (4 steps) to 8.4 min (3 steps) on 16 vCPUs (AMD EPYC), summing to 30 min.", "Our DFT code, PBE+D3 relaxation in a fixed cell for the elastic constants, 4 runs (14 atoms, 726 k-points, spin-polarised): from 6.6 min (6 steps) to 14 min (5 steps) on 32 vCPUs, summing to 39 min.", "Our DFT code, PBE+D3 single point for the elastic constants (14 atoms, 726 k-points, spin-polarised): 1.8 min on 16 vCPUs (AMD EPYC).", "Together these used 29 vCPU-hours."]}}